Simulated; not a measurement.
{"formula": "Sc3InN", "space_group": "Pm-3m", "property": "Raman spectrum", "method": {"name": "harmonic modes at Γ, from force constants by perturbation theory in r²SCAN", "program": "The DFT code, with our own scripts for the modes and their symmetries", "known_error": "In our tests on 8 metals, half of 23 measured Raman lines were met within 2.1%, but three were 13 to 15% off."}, "notes": ["The k-points can move a metal's low modes far: in our tests a denser mesh raised one by half in one metal, and made a large imaginary one real in another."], "structure": {"cell": {"a": 4.455}, "sites": [["Sc", "3c", 0, 0.5, 0.5], ["In", "1a", 0, 0, 0], ["N", "1b", 0.5, 0.5, 0.5]], "relaxed_in": "r²SCAN", "starting_structure": "a measured one from the Crystallography Open Database"}, "values": {"lines_allowed_by_symmetry": 0, "strongest_line_cm-1": null, "strongest_line_percent_of_area": null, "strongest_line_efficiency_1e-9_per_cm_per_sr": 0, "total_efficiency_1e-9_per_cm_per_sr": 0, "lines": [], "optical_modes_by_where_symmetry_allows_them": {"infrared": "3T1u", "neither Raman nor infrared": "T2u"}}, "ground_state": {"method": "r²SCAN", "program": "dft", "energy_above_hull_meV_per_atom": 0, "magnetic_order": "none"}, "notes_on_the_results": {"notes": ["There is no first-order Raman line. Weaker scattering by pairs of phonons isn't calculated.", "A separate calculation of its harmonic spectrum, by frozen waves, found no imaginary mode at its own wavevectors."]}, "run_times": {"this_property": ["r²SCAN DFPT Γ-point phonons with their ground state (5 atoms, 11×11×11 k-mesh): 58 s on 16 vCPUs (AMD EPYC)."]}}